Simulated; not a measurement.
{"series": "Core levels after a step on bare W(110): MoO₂Cl₂ dissociates at its bond to L", "what_changes": "which ligand L reacts", "about": "These values are gathered from the members' own records, and the series may have further members that aren't given here. A pair of members is compared in the methods that have both. The methods disagree on it if two put it in opposite orders, each by more than any stated margin, and it's otherwise too close to tell if one is within that margin. Signs are counted likewise. A percentage is null where the mean size is within the margin. Agreement between methods doesn't show that they're right.", "quantities": [{"quantity": "Mo 3d5/2 binding energy from the Fermi level, in eV", "methods_and_checks": ["Plane-wave PAW DFT in VASP 6.6.1, as the difference of total energies with and without a core hole, corrected on a surface for the hole's periodic images. Each functional takes the same structure, which r²SCAN+rVV10 in our DFT code relaxed, mostly from a learned potential's proposal. Each element's binding energies are tied to one measured line, so the functionals' agreement on their size shows little, and it's their changes between members that test them. The runs have a frozen core, and on our test molecules r²SCAN's 2p shifts of Al, Si, P and S were on average 6 to 7% larger than all-electron PySCF's, by up to 0.6 eV, and some metals' were off by as large a share or more. A small shift whose initial- and final-state parts nearly cancel can be off by a larger one. A member with unlike atoms of an element gives the sort that its note names. Unless the quantity names an element, that atom can be of another element from one member to the next, as the one that binds comes first. Outside metals each face has its own zero, its vacuum level, so a change of binding energy between faces includes that of their potentials, and spectra wouldn't show it as it stands. Members can differ in their site and coverage, and their own records have the known errors."], "members": [{"member": "Cl", "note": "3d5/2 of Mo in ClMoO2, bonded to 2 O and Cl, and to W of the surface; its sort is unchecked against measurements", "r²SCAN": 228.54, "RPBE": 228.45, "PBEsol": 228.44}, {"member": "O", "note": "3d5/2 of Mo in Cl2MoO, bonded to O and 2 Cl, and to 2 W of the surface; its sort is unchecked against measurements", "r²SCAN": 228.0, "RPBE": 227.92, "PBEsol": 227.92}], "agreement": {"margin": 0.1, "all methods": {"on_each_member's_sign": {"agree": 2, "disagree": 0}, "on_each_pair's_order": {"agree": 1, "disagree": 0}}, "RPBE against r²SCAN": {"on_each_member's_sign": {"agree": 2, "disagree": 0}, "on_each_pair's_order": {"agree": 1, "disagree": 0}, "mean_difference": -0.085, "mean_absolute_difference_as_percent_of_the_mean_size": 0.0, "mean_absolute_difference_in_changes_between_members_as_percent_of_their_mean_size": 1.9}, "PBEsol against r²SCAN": {"on_each_member's_sign": {"agree": 2, "disagree": 0}, "on_each_pair's_order": {"agree": 1, "disagree": 0}, "mean_difference": -0.09, "mean_absolute_difference_as_percent_of_the_mean_size": 0.0, "mean_absolute_difference_in_changes_between_members_as_percent_of_their_mean_size": 3.7}}}, {"quantity": "Cl 2p3/2 binding energy from the Fermi level, in eV", "methods_and_checks": ["Plane-wave PAW DFT in VASP 6.6.1, as the difference of total energies with and without a core hole, corrected on a surface for the hole's periodic images. Each functional takes the same structure, which r²SCAN+rVV10 in our DFT code relaxed, mostly from a learned potential's proposal. Each element's binding energies are tied to one measured line, so the functionals' agreement on their size shows little, and it's their changes between members that test them. The runs have a frozen core, and on our test molecules r²SCAN's 2p shifts of Al, Si, P and S were on average 6 to 7% larger than all-electron PySCF's, by up to 0.6 eV, and some metals' were off by as large a share or more. A small shift whose initial- and final-state parts nearly cancel can be off by a larger one. A member with unlike atoms of an element gives the sort that its note names. Unless the quantity names an element, that atom can be of another element from one member to the next, as the one that binds comes first. Outside metals each face has its own zero, its vacuum level, so a change of binding energy between faces includes that of their potentials, and spectra wouldn't show it as it stands. Members can differ in their site and coverage, and their own records have the known errors."], "members": [{"member": "Cl", "note": "2p3/2 of Cl, bonded to 3 W of the surface; its sort is unchecked against measurements", "r²SCAN": 199.53, "RPBE": 199.59, "PBEsol": 199.62}, {"member": "O", "note": "2p3/2 of Cl in Cl2MoO, bonded to Mo, and to 2 W of the surface; its sort is unchecked against measurements", "r²SCAN": 198.97, "RPBE": 199.0, "PBEsol": 199.03}], "agreement": {"margin": 0.1, "all methods": {"on_each_member's_sign": {"agree": 2, "disagree": 0}, "on_each_pair's_order": {"agree": 1, "disagree": 0}}, "RPBE against r²SCAN": {"on_each_member's_sign": {"agree": 2, "disagree": 0}, "on_each_pair's_order": {"agree": 1, "disagree": 0}, "mean_difference": 0.045, "mean_absolute_difference_as_percent_of_the_mean_size": 0.0, "mean_absolute_difference_in_changes_between_members_as_percent_of_their_mean_size": 5.4}, "PBEsol against r²SCAN": {"on_each_member's_sign": {"agree": 2, "disagree": 0}, "on_each_pair's_order": {"agree": 1, "disagree": 0}, "mean_difference": 0.075, "mean_absolute_difference_as_percent_of_the_mean_size": 0.0, "mean_absolute_difference_in_changes_between_members_as_percent_of_their_mean_size": 5.4}}}, {"quantity": "O 1s binding energy from the Fermi level, in eV", "methods_and_checks": ["Plane-wave PAW DFT in VASP 6.6.1, as the difference of total energies with and without a core hole, corrected on a surface for the hole's periodic images. Each functional takes the same structure, which r²SCAN+rVV10 in our DFT code relaxed, mostly from a learned potential's proposal. Each element's binding energies are tied to one measured line, so the functionals' agreement on their size shows little, and it's their changes between members that test them. The runs have a frozen core, and on our test molecules r²SCAN's 2p shifts of Al, Si, P and S were on average 6 to 7% larger than all-electron PySCF's, by up to 0.6 eV, and some metals' were off by as large a share or more. A small shift whose initial- and final-state parts nearly cancel can be off by a larger one. A member with unlike atoms of an element gives the sort that its note names. Unless the quantity names an element, that atom can be of another element from one member to the next, as the one that binds comes first. Outside metals each face has its own zero, its vacuum level, so a change of binding energy between faces includes that of their potentials, and spectra wouldn't show it as it stands. Members can differ in their site and coverage, and their own records have the known errors."], "members": [{"member": "Cl", "note": "1s of O in ClMoO2, bonded to Mo, and to 2 W of the surface; its sort is unchecked against measurements", "r²SCAN": 530.59, "RPBE": 530.66, "PBEsol": 530.86}, {"member": "O", "note": "1s of O, bonded to 3 W of the surface; its sort is unchecked against measurements", "r²SCAN": 530.48, "RPBE": 530.56, "PBEsol": 530.75}], "agreement": {"margin": 0.1, "all methods": {"on_each_member's_sign": {"agree": 2, "disagree": 0}, "on_each_pair's_order": {"agree": 0, "disagree": 0, "too_close_to_tell": 1}}, "RPBE against r²SCAN": {"on_each_member's_sign": {"agree": 2, "disagree": 0}, "on_each_pair's_order": {"agree": 0, "disagree": 0, "too_close_to_tell": 1}, "mean_difference": 0.075, "mean_absolute_difference_as_percent_of_the_mean_size": 0.0, "mean_absolute_difference_in_changes_between_members_as_percent_of_their_mean_size": 9.1}, "PBEsol against r²SCAN": {"on_each_member's_sign": {"agree": 2, "disagree": 0}, "on_each_pair's_order": {"agree": 1, "disagree": 0}, "mean_difference": 0.27, "mean_absolute_difference_as_percent_of_the_mean_size": 0.1, "mean_absolute_difference_in_changes_between_members_as_percent_of_their_mean_size": 0.0}}}, {"quantity": "shift from the substrate's own line, of a surface atom that the species has changed, in eV", "methods_and_checks": ["Plane-wave PAW DFT in VASP 6.6.1, as the difference of total energies with and without a core hole, corrected on a surface for the hole's periodic images. Each functional takes the same structure, which r²SCAN+rVV10 in our DFT code relaxed, mostly from a learned potential's proposal. Each element's binding energies are tied to one measured line, so the functionals' agreement on their size shows little, and it's their changes between members that test them. The runs have a frozen core, and on our test molecules r²SCAN's 2p shifts of Al, Si, P and S were on average 6 to 7% larger than all-electron PySCF's, by up to 0.6 eV, and some metals' were off by as large a share or more. A small shift whose initial- and final-state parts nearly cancel can be off by a larger one. A member with unlike atoms of an element gives the sort that its note names. Unless the quantity names an element, that atom can be of another element from one member to the next, as the one that binds comes first. Outside metals each face has its own zero, its vacuum level, so a change of binding energy between faces includes that of their potentials, and spectra wouldn't show it as it stands. Members can differ in their site and coverage, and their own records have the known errors."], "members": [{"member": "Cl", "note": "4f7/2 of surface W bonded to 10 W, and to O of the species; the mean of 1 at -0.20 and 2 at 0.16 in r²SCAN; its sort is unchecked against measurements", "r²SCAN": 0.04, "RPBE": 0.03, "PBEsol": 0.04}, {"member": "O", "note": "4f7/2 of surface W bonded to 10 W, and to O of the species; its sort is unchecked against measurements", "r²SCAN": 0.05, "RPBE": 0.03, "PBEsol": 0.04}], "agreement": {"margin": 0.1, "all methods": {"on_each_member's_sign": {"agree": 0, "disagree": 0, "too_close_to_tell": 2}, "on_each_pair's_order": {"agree": 0, "disagree": 0, "too_close_to_tell": 1}}, "RPBE against r²SCAN": {"on_each_member's_sign": {"agree": 0, "disagree": 0, "too_close_to_tell": 2}, "on_each_pair's_order": {"agree": 0, "disagree": 0, "too_close_to_tell": 1}, "mean_difference": -0.015, "mean_absolute_difference_as_percent_of_the_mean_size": null, "mean_absolute_difference_in_changes_between_members_as_percent_of_their_mean_size": null}, "PBEsol against r²SCAN": {"on_each_member's_sign": {"agree": 0, "disagree": 0, "too_close_to_tell": 2}, "on_each_pair's_order": {"agree": 0, "disagree": 0, "too_close_to_tell": 1}, "mean_difference": -0.005, "mean_absolute_difference_as_percent_of_the_mean_size": null, "mean_absolute_difference_in_changes_between_members_as_percent_of_their_mean_size": null}}}]}